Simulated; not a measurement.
{"formula": "Sr2PdPt3Zn4", "space_group": "P-4m2", "property": "optical response and colour of a metal", "method": {"name": "r²SCAN", "program": "dft", "known_error": "In our tests on 21 metals, its reflectance near 633 nm missed the measured one by 4 percentage points in the median, but by 19 to 28 in copper, TiN and AuAl₂, and in an earlier test by 38 in VN."}, "notes": ["The spectrum is that of independent particles, without local fields or spin–orbit coupling. The free electrons' damping isn't calculated, but taken as 0.1 eV. The transitions between bands are smeared by 0.1 eV, and their lifetimes, which would smooth peaks and dips, are left out.", "A reflectance is a flat surface's at normal incidence, and the colour is that of its mirror reflection in daylight. They and ε are means over polarisations. The film is free-standing and has that mean ε, and the sunlight is AM1.5G. The sphere is far smaller than the wavelength, and a value for a range is a mean over photon energy.", "The lowest plasmon is taken as the first energy at which ε₁ rises through zero with an ε₂ under 2, or under 5 if that zero is sharp. The strongest peak of energy loss can lie far higher. Over 8 eV ε₁ often grazes zero, so the plasmon can be many eV wide, and another zero could have counted. Its energy hasn't been tested against measurement."], "values": {"unscreened_plasma_energy_of_free_electrons_eV": 3.87, "least_unscreened_plasma_energy_over_polarisations_eV": 3.07, "polarisation_of_plasmon_and_onset": "across c", "lowest_plasmon_eV": 10.82, "interband_onset_eV": null, "reflectance_percent": {"450 nm": 52, "550 nm": 63, "633 nm": 64, "650 nm": 64}, "permittivity_at_633_nm": {"ε1": -9.1, "ε2": 20}, "interband_ε2": {"0.5 eV": 51, "0.75 eV": 46, "1 eV": 35, "1.25 eV": 30, "1.5 eV": 28, "2 eV": 18, "3 eV": 10, "5 eV": 4.4}, "plasmonic_quality_−ε1/ε2_at_633_nm": 0.46, "colour_CIELAB": {"L*": 83, "a*": 0, "b*": 10, "C*": 10}, "sunlight_absorbed_by_an_opaque_piece_percent": 38, "daylight_through_a_10_nm_film_percent": 29, "width_of_hyperbolic_range_eV": 0.0, "absorption_of_a_small_sphere_in_water_um2_per_um3": {"400 to 700 nm": 21, "700 to 1350 nm": 5.2}, "mean_interband_ε2_from_800_to_2500_nm": 37}, "structure": {"cell": {"a": 4.305, "c": 10.487}, "sites": [["Sr", "2g", 0, 0.5, 0.2463], ["Pd", "1a", 0, 0, 0], ["Pt", "1b", 0.5, 0.5, 0], ["Pt", "2g", 0, 0.5, 0.6316], ["Zn", "1c", 0.5, 0.5, 0.5], ["Zn", "1d", 0, 0, 0.5], ["Zn", "2g", 0, 0.5, 0.8715]], "relaxed_in": "r²SCAN", "starting_structure": "a calculated one from the Alexandria database"}, "ground_state": {"method": "r²SCAN", "program": "dft", "energy_above_hull_meV_per_atom": 0, "magnetic_order": "none"}, "notes_on_the_results": {"notes": ["The free electrons' plasma energy is 3.87 eV (4.2 across c and 3.1 along c). The plasmon is given for light polarised across c, where the crystal conducts best. That polarisation's ε₁ first rises through zero at 6.47 eV, but with an ε₂ of 2.2 that is too damped to count as a plasmon. With such a loss a zero counts only if its width is under a fifth of its energy, and this one's width is 1.89 eV. The lowest zero that is sharp, or has little loss, is the plasmon at 10.82 eV.", "For light polarised across c, the ε₂ of the transitions between bands is already over 1 at 0.3 eV, the lowest energy that is looked at, so no onset is given. A clear window, in which it stays under 1 just above the plasmon, is looked for only where the plasmon lies under 5 eV.", "At 633 nm, by axis, ε is −5.1 + 21i across c and −17 + 17i along c. Depending on the polarisation, it reflects 59% across c and 74% along c, a contrast of 15 points.", "The absorption of a small sphere of it in water has no strong, clear peak between 0.5 and 5 eV, but rises to 111 μm² per μm³ by 5 eV. The sphere's plasmon needs ε₁ near −3.5 and a small ε₂.", "From 0.49 eV to 1.30 eV, ε₁ is negative for one polarisation and positive for another, and that is the widest of several such stretches. But to count as hyperbolic it has to be larger in size than ε₂ in both, and no such range is 0.05 eV wide. Within that stretch it comes nearest at 0.71 eV, where ε is −24 + 47i across c and 20 + 52i along c."]}, "run_times": {"this_property": ["r²SCAN single point with independent-particle optics (10 atoms, 294 k-points, 147-point k-mesh for the optics, 158 bands, k·p interpolation between the k-points): 1.9 min on 4 vCPUs (AMD EPYC)."]}}